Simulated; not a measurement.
{"material": "amorphous Si₇₆Mg₂₄ oxide", "family": "silicate glasses and oxynitrides", "design": {"base": "Si", "second": "Mg", "second_percent": 24, "third": null, "third_percent": 0, "fourth": null, "fourth_percent": 0, "nitrogen": 0}, "nominal_atomic_percent": {"Mg": 8.7, "O": 63.77, "Si": 27.54}, "method": "One cell of this glass, which learned potentials quenched from the melt and DFT then relaxed. One cell's values scatter about the glass's. Springs kept the hot anions from pairing. So fast a quench leaves more disorder than a real glass has, and the composition may really crystallise or unmix. VASP then calculated the cells in r²SCAN+rVV10 at one k-point, without spin. A cell counts as relaxed if no force is over 0.15 eV/Å. A learned potential proposes how the ions follow a strain or a field, and directions in which it slides are pinned. That can leave one cell's modulus a fifth too high. The moduli are Voigt's averages, an upper bound. Neighbours are counted within 1.32 times the cation's usual distance to its three nearest anions, and their means are over the cations. The mean bond length averages each kind of bond's median. The formation energy is from the elements' crystals and molecules, whose runs had their own cutoff and k-meshes, with no correction. The electrons' responses are plain r²SCAN's. The spectrum is of independent electrons on a finer mesh, with the empty bands raised by HSE06's shift. Tauc's line is fitted where α is 30,000 to 200,000 per cm, and no gap is given where it ends well below the cells' lowest transitions. The index is at 633 nm, from ε∞ in a finite field, with that spectrum's dispersion.", "check_against_measurements": {"summary": "Against measurements on dense films and bulk glasses of oxides and oxynitrides, this method's mean error, and its root-mean-square error in a change, were: density 1% low and 5% (45 cases); Young's modulus 18% low and 21% (29 cases); index 1% high and 3% (34 cases); dielectric constant κ 3% low and 37% (76 cases); Tauc gap 13% low and 23% (31 cases, and 1 with no value). Over amorphous materials of all sorts, they were 1% high and 2% for 50 bond lengths, and 1% high and 13% for 53 coordination numbers. No formation energy or thermal conductivity was compared.", "properties": {"density": {"bar": "met", "least_change_taken_as_resolved": "12%"}, "Young's modulus": {"bar": "missed, with an error in a change of 21% (23% among films), against a bar of 11% and 64% for predicting no change", "least_change_taken_as_resolved": "26%"}, "refractive index": {"bar": "missed, with an error in a change of 4.1% among films, against a bar of 3.5% and 19% for predicting no change", "least_change_taken_as_resolved": "7%"}, "dielectric constant κ": {"bar": "missed, with an error in a change of 37% (45% among films), against a bar of 15% and 90% for predicting no change", "least_change_taken_as_resolved": "45%"}, "Tauc gap": {"bar": "missed, with an error in a change of 23%, against a bar of 9% and 39% for predicting no change", "least_change_taken_as_resolved": "26%"}, "mean bond length": {"bar": "missed, with an error in a change of 2.7% among films, against a bar of 2% and 22% for predicting no change", "least_change_taken_as_resolved": "4%"}, "mean coordination number": {"bar": "missed, with an error in a change of 13% (15% among films), against a bar of 10% and 69% for predicting no change", "least_change_taken_as_resolved": "17%"}}}, "atoms_in_the_cell": {"Mg": 8, "O": 64, "Si": 28}, "density_g_per_cm3": 2.277, "youngs_modulus_gpa": 59.726, "mean_coordination": 4.083, "mean_bond_length_angstrom": 1.721, "formation_energy_ev_per_atom": -2.931, "static_dielectric_constant": 4.373, "refractive_index": 1.483, "tauc_gap_ev": 6.64, "bulk_modulus_gpa": 45.134, "shear_modulus_gpa": 23.341, "electronic_dielectric_constant": 2.175, "hse06_gap_between_levels_at_gamma_ev": 5.631, "failures": [], "structure_from_the_learned_potential": {"cubic_cell_side_angstrom": 11.373, "positions_angstrom": {"Mg": [[2.187, 5.181, 6.184], [6.674, 6.556, 10.866], [3.522, 8.503, 10.423], [7.552, 6.996, 7.991], [4.968, 5.949, 5.805], [5.843, 7.317, 2.362], [0.522, 7.401, 1.052], [8.699, 9.332, 6.895]], "O": [[7.859, 11.21, 2.634], [11.242, 7.875, 5.402], [7.181, 8.058, 9.703], [4.26, 2.118, 3.621], [0.698, 5.571, 2.134], [10.147, 4.181, 1.288], [6.432, 10.325, 11.063], [1.306, 10.137, 1.305], [10.344, 2.464, 8.461], [6.532, 5.561, 6.836], [5.646, 7.358, 4.414], [8.3, 1.186, 7.371], [4.92, 6.966, 0.554], [5.98, 9.459, 2.105], [10.17, 5.558, 6.062], [9.225, 0.458, 9.707], [0.414, 0.945, 5.985], [0.523, 8.369, 2.904], [9.29, 1.784, 1.811], [8.19, 3.773, 7.868], [4.254, 1.189, 9.042], [9.537, 6.222, 2.871], [2.259, 0.091, 10.529], [3.206, 5.039, 11.195], [3.379, 6.487, 6.938], [4.852, 9.279, 9.293], [2.396, 8.761, 4.721], [10.034, 7.673, 0.791], [2.767, 0.785, 1.789], [6.761, 1.394, 9.501], [2.753, 11.067, 6.068], [9.973, 10.356, 6.001], [2.781, 2.18, 5.738], [6.791, 9.798, 4.558], [9.711, 2.953, 5.916], [10.299, 10.625, 2.041], [1.688, 6.296, 4.35], [11.028, 1.961, 11.157], [3.895, 4.448, 5.189], [0.836, 3.918, 6.106], [7.453, 6.761, 1.296], [0.542, 10.647, 4.043], [9.556, 7.633, 7.501], [8.375, 8.574, 2.814], [2.303, 8.879, 7.319], [2.497, 7.311, 9.396], [1.858, 1.211, 8.104], [2.542, 2.667, 10.309], [6.875, 5.435, 9.324], [7.027, 8.318, 6.61], [7.357, 10.352, 8.542], [9.868, 0.817, 4.128], [5.109, 3.258, 10.443], [5.314, 0.653, 1.548], [3.879, 10.062, 0.58], [2.377, 7.523, 0.579], [5.65, 3.28, 7.967], [0.848, 6.62, 7.392], [3.932, 3.004, 1.26], [10.726, 4.119, 3.894], [4.633, 9.257, 5.964], [3.348, 5.834, 2.334], [2.168, 3.734, 3.501], [8.887, 2.881, 10.732]], "Si": [[4.121, 1.647, 2.088], [9.841, 2.75, 0.673], [9.952, 1.9, 9.908], [6.752, 4.504, 8.02], [7.88, 0.493, 8.782], [6.382, 9.446, 9.616], [2.69, 1.277, 9.468], [2.029, 5.281, 3.089], [10.751, 6.94, 6.684], [5.452, 2.269, 9.207], [2.316, 7.33, 7.85], [3.669, 3.509, 11.123], [3.05, 9.497, 6.039], [8.881, 7.328, 1.824], [3.318, 3.104, 4.542], [1.103, 7.87, 4.397], [7.329, 9.765, 3.058], [10.54, 5.011, 2.602], [2.51, 11.009, 0.693], [10.831, 11.333, 5.135], [0.311, 10.006, 2.593], [3.437, 6.342, 0.76], [6.016, 8.623, 5.407], [5.446, 10.517, 0.934], [9.356, 0.439, 2.665], [10.766, 4.129, 5.538], [9.133, 2.601, 7.351], [1.939, 1.024, 6.478]]}}, "structure_relaxed_by_dft": {"cubic_cell_side_angstrom": 11.35, "positions_angstrom": {"Mg": [[2.186, 5.167, 6.186], [6.673, 6.539, 10.851], [3.537, 8.482, 10.407], [7.542, 6.974, 7.976], [4.963, 5.946, 5.79], [5.816, 7.292, 2.364], [0.516, 7.399, 1.017], [8.674, 9.317, 6.916]], "O": [[7.826, 11.191, 2.61], [11.21, 7.862, 5.396], [7.184, 8.033, 9.687], [4.26, 2.099, 3.626], [0.711, 5.567, 2.117], [10.12, 4.197, 1.272], [6.436, 10.295, 11.041], [1.301, 10.098, 1.303], [10.337, 2.457, 8.423], [6.524, 5.548, 6.816], [5.636, 7.353, 4.409], [8.286, 1.174, 7.346], [4.914, 6.971, 0.532], [5.958, 9.427, 2.103], [10.149, 5.543, 6.046], [9.222, 0.455, 9.685], [0.396, 0.958, 5.962], [0.507, 8.339, 2.894], [9.272, 1.796, 1.8], [8.182, 3.763, 7.846], [4.239, 1.178, 9.029], [9.528, 6.22, 2.883], [2.246, 0.087, 10.513], [3.2, 5.031, 11.185], [3.38, 6.484, 6.914], [4.85, 9.267, 9.265], [2.385, 8.747, 4.708], [10.003, 7.662, 0.787], [2.758, 0.772, 1.795], [6.75, 1.376, 9.484], [2.728, 11.052, 6.056], [9.946, 10.327, 6.005], [2.775, 2.185, 5.741], [6.767, 9.796, 4.553], [9.681, 2.945, 5.879], [10.274, 10.617, 2.015], [1.676, 6.28, 4.345], [11.02, 1.974, 11.13], [3.89, 4.447, 5.176], [0.836, 3.901, 6.102], [7.433, 6.74, 1.313], [0.526, 10.616, 4.038], [9.526, 7.61, 7.496], [8.364, 8.565, 2.823], [2.283, 8.863, 7.311], [2.524, 7.271, 9.386], [1.832, 1.208, 8.094], [2.531, 2.667, 10.288], [6.862, 5.412, 9.311], [7.005, 8.309, 6.611], [7.367, 10.316, 8.524], [9.824, 0.807, 4.118], [5.099, 3.242, 10.426], [5.305, 0.649, 1.536], [3.874, 10.031, 0.573], [2.374, 7.522, 0.583], [5.638, 3.265, 7.945], [0.85, 6.604, 7.381], [3.923, 2.996, 1.267], [10.726, 4.111, 3.875], [4.614, 9.249, 5.958], [3.363, 5.838, 2.337], [2.171, 3.723, 3.488], [8.871, 2.883, 10.693]], "Si": [[4.113, 1.636, 2.092], [9.823, 2.761, 0.661], [9.949, 1.902, 9.877], [6.744, 4.487, 8.0], [7.875, 0.486, 8.764], [6.382, 9.42, 9.595], [2.673, 1.271, 9.452], [2.035, 5.275, 3.083], [10.726, 6.923, 6.674], [5.442, 2.254, 9.188], [2.321, 7.315, 7.841], [3.66, 3.501, 11.107], [3.03, 9.485, 6.031], [8.86, 7.317, 1.834], [3.317, 3.095, 4.537], [1.092, 7.853, 4.385], [7.305, 9.749, 3.053], [10.532, 5.013, 2.591], [2.501, 10.975, 0.695], [10.793, 11.307, 5.126], [0.295, 9.98, 2.584], [3.434, 6.342, 0.757], [5.999, 8.62, 5.406], [5.438, 10.488, 0.928], [9.324, 0.445, 2.646], [10.748, 4.116, 5.518], [9.118, 2.59, 7.318], [1.917, 1.035, 6.468]]}}, "run_times": ["melt and quench on the learned potential PET-MAD-S 1.6 (with VASP's single points, to correct its pressure), 6 runs (99 to 102 atoms): 4,690 to 7,009 s each on 4 vCPUs (AMD EPYC).", "r²SCAN+rVV10 relaxation in VASP, 6 runs (99 to 102 atoms): 214 to 910 s each on 16 vCPUs (AMD EPYC, Intel Xeon).", "r²SCAN response to a field in VASP, 4 runs (100 to 102 atoms): 671 to 860 s each on 16 vCPUs (Intel Xeon).", "r²SCAN+rVV10 force constants in VASP, 4 runs (100 to 102 atoms): 376 to 651 s each on 16 vCPUs (AMD EPYC, Intel Xeon).", "r²SCAN+rVV10 elastic constants in VASP, 6 runs (99 to 102 atoms): 599 to 1,006 s each on 16 vCPUs (AMD EPYC, Intel Xeon).", "HSE06 levels in VASP, 4 runs (100 to 102 atoms): 124 to 353 s each on 16 vCPUs (AMD EPYC, Intel Xeon).", "r²SCAN optical spectrum in VASP, 4 runs (100 to 102 atoms): 327 to 586 s each on 16 vCPUs (AMD EPYC, Intel Xeon).", "r²SCAN response to a field in VASP (again, by damped steps, as the Born charges had missed their sum rule), 3 runs (100 to 102 atoms): 1,898 to 2,215 s each on 16 vCPUs (AMD EPYC)."]}